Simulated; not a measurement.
{"formula": "Cr4Ir5Zn", "space_group": "P4/mmm", "property": "relaxed structure and formation energy", "method": {"name": "r²SCAN", "program": "dft", "known_error": "On magnetic metals in our tests, it missed measured formation enthalpies by 0.08 eV per atom and volumes by 2% on average. Its competing phases and elements may have used any of our builds. Put on one zero, their energies agreed within 0.13 meV per atom in nine of ten, but about one magnetic run in fifty ended in another state."}, "notes": ["A learned potential took the relaxation's first steps, and DFT finished it. No distortion of lower symmetry was looked for, except any that an order of spins or orbitals brings, so the crystal may be unstable against one.", "The values with spin–orbit coupling rest on a further run, with no atom moved and the spins started along c. All the others leave it out.", "The hull is built from a list of measured and predicted phases of these elements, in the same method. Most of those were relaxed by a learned potential and then loosely by DFT, which in a few left the potential's cell as it was.", "In our tests the cohesive energies of 22 transition metals missed by 0.4 eV per atom on average, and a compound carries its elements' errors in proportion.", "The states at the Fermi level are averaged over about 0.1 eV.", "A label such as Cr1 counts that element's sites, in the structure's order.", "The formation energy is relative to antiferromagnetic bcc Cr, fcc Ir and hcp Zn.", "Our list of phases has no other structure of this formula, so none was compared.", "r²SCAN puts the magnetic metals Cr, Fe and Co too low in energy beside many of their compounds, so one that has been made can seem unstable, most of all where that element is among its competing phases. In our tests, the formation energies of CoSb, Co₂P, Zr₂Co, HfCo₂, FeGe, FeSi and Cr₃Si lay about 0.1 to 0.2 eV per atom above measured ones, but those of Pt's alloys with Cr or Fe (CrPt₃, FePt, FePt₃ and Fe₃Pt) lay about as far below.", "r²SCAN can give a metal moments that are too large, or that the real one lacks, and can choose the wrong order.", "r²SCAN's large moments on Cr made several metals' volumes over 5% too large in our tests."], "values": {"formation_energy_eV_per_atom": -0.243, "energy_above_hull_meV_per_atom": 17, "cohesive_energy_eV_per_atom": 5.35, "band_gap_eV": 0.0, "states_at_fermi_level_per_eV_per_atom": 0.96, "unenhanced_sommerfeld_coefficient_mJ_per_K2_per_mol_of_atoms": 2.26, "density_g_per_cm3": 15.07, "volume_Å3_per_atom": 13.6, "magnetic_order": "antiferromagnetic", "kind_of_order_is_decided_in_this_method": true, "net_moment_μB_per_formula_unit": 0.0, "formation_energy_with_spin_orbit_eV_per_atom": -0.241, "band_gap_with_spin_orbit_eV": 0.0, "states_at_fermi_level_with_spin_orbit_per_eV_per_atom": 1.0, "dimensions_of_bonding": 3, "is_polar": false, "nearest_neighbours_Å": {"Cr–Ir": 2.6, "Ir–Zn": 2.67}, "neighbours": {"Cr1": "8 Ir at 2.66 Å and 4 Cr at 2.74 Å [cuboctahedron]", "Cr2": "8 Ir (4 at 2.60 and 4 at 2.67 Å) and 4 Cr at 2.74 Å [cuboctahedron]", "Ir1": "8 Cr at 2.66 Å and 4 Ir at 2.74 Å [cuboctahedron]", "Ir2": "8 Cr (4 at 2.66 and 4 at 2.67 Å) and 4 Ir at 2.74 Å [cuboctahedron]", "Ir3": "4 Cr at 2.60 Å, 4 Zn at 2.67 Å and 4 Ir at 2.74 Å [cuboctahedron]", "Zn": "8 Ir at 2.67 Å and 4 Zn at 2.74 Å [cuboctahedron]"}, "shortest_distances_of_other_pairs_Å": {"Cr–Zn": 3.58}, "lowest_mixture_of_other_formulas": [{"formula": "CrIr", "space_group": "Pmma", "share_of_atoms": 0.6, "formation_energy_eV_per_atom": -0.249, "structure_is_by_analogy": true}, {"formula": "CrIr2Zn", "space_group": "Fm-3m", "share_of_atoms": 0.4, "formation_energy_eV_per_atom": -0.274, "structure_is_by_analogy": true}], "energy_above_that_mixture_meV_per_atom": 17}, "structure": {"cell": {"a": 2.736, "c": 18.165}, "sites": [["Cr", "2g", 0, 0, 0.1006], ["Cr", "2g", 0, 0, 0.3029], ["Ir", "1c", 0.5, 0.5, 0], ["Ir", "2h", 0.5, 0.5, 0.2013], ["Ir", "2h", 0.5, 0.5, 0.3987], ["Zn", "1b", 0, 0, 0.5]], "relaxed_in": "r²SCAN", "before_relaxation": {"source": "a calculated one from the Alexandria database", "space_group": "P4/mmm", "cell": {"a": 2.703, "c": 18.317}, "sites": [["Cr", "2g", 0, 0, 0.0999], ["Cr", "2g", 0, 0, 0.3005], ["Ir", "1c", 0.5, 0.5, 0], ["Ir", "2h", 0.5, 0.5, 0.1978], ["Ir", "2h", 0.5, 0.5, 0.3926], ["Zn", "1b", 0, 0, 0.5]]}}, "run_times": {"relaxation_and_ground_state": ["The learned potential PET-OMat, first guess at the structure, which DFT may not use (10 atoms): 7 s on 4 vCPUs (Intel Xeon).", "r²SCAN single point, 9 runs (10 atoms): from 14 s (72 k-points, spin-polarised) to 39 s (392 k-points, spin-polarised, light settings) on 4 vCPUs (AMD EPYC), summing to 4.1 min.", "r²SCAN single point, 24 runs (spin-polarised): from 8 s (10 atoms, 676 k-points) to 32 s (20 atoms, 324 k-points) on 16 vCPUs, summing to 7.7 min.", "r²SCAN relaxation, 7 runs: from 13 s (10 atoms, 507 k-points, 7 steps) to 49 s (20 atoms, 196 k-points, spin-polarised, 6 steps) on 16 vCPUs (AMD EPYC), summing to 3.7 min.", "r²SCAN single point with band energies (20 atoms, 324 k-points, bands at 103 k-points, spin-polarised): 25 s on 16 vCPUs (AMD EPYC).", "r²SCAN single point with density of states (20 atoms, 81 k-points, 648-point k-mesh for the density of states, spin-polarised): 15 s on 16 vCPUs (AMD EPYC).", "r²SCAN+SOC single point with density of states (20 atoms, 81 k-points, 648-point k-mesh for the density of states): 1.9 min on 16 vCPUs (AMD EPYC).", "Together these used 4.0 vCPU-hours."]}}